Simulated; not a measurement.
{"material": "amorphous SiO₂/largely crystalline HfO₂ with an oxide layer of 75% Th and 25% Ba", "family": "dipole layers between amorphous silica and largely crystalline hafnia", "design": {"dopant": "Th", "codopant": "Ba", "share": 25}, "added_cations_1e14_per_cm2": {"Ba": 1.81, "Th": 5.44}, "method": "Learned potentials made this structure. NEP89 quenched the two films, and PET-MAD relaxed them, and then, with every mass set to 25 u, melted the middle of the stack at 5000 K, held it at 3200 K for 4.5 ps, cooled it to 1400 K in 9 ps and then to 100 K, and relaxed it. r²SCAN at 500 eV (PAW, Γ point, dipole correction) then relaxed it for up to 12 steps, towards 0.12 eV/Å. Atoms tagged 0 stayed where the potentials put them, and those tagged 2 moved as one body. The undoped stacks' and crystalline oxides' values were calculated beforehand in the DFT code, with the same PAW files. A threshold shift is the vacuum step of a blank, which is the same stack with a layer of HfO₂, less this stack's.", "check_against_measurements": "This method missed its check: for six elements, differences between mean shifts were 0.32 V off, where 0.25 was allowed and predicting no change gives 0.44. That supports a large change's direction, and not its size. The other quantities are unchecked. No measured shift was compared for Ba. No measured shift was compared for Th.", "limits": "There is no silicon channel, gate metal or fixed charge, and the layer was put at the interface by hand. The potentials have no explicit long-range electrostatics. PET-MAD's energies favour large dipoles more than r²SCAN's do, so it probably exaggerates differences between layers. The slab's free faces can set its gap. The melt's height is fixed by an assumed volume for each oxide, which the added thickness mostly repeats.", "note": "This is one small glass. Its step scatters from glass to glass by 0.6 to 1.2 V, depending on the layer, so only the mean of many is a prediction. A state's shares are as the DFT code divides it among the atoms, and another division would give other shares.", "zero_of_the_shifts": "The blank only adds HfO₂ to HfO₂, which should shift nothing, yet its vacuum step lies 0.26 ± 0.05 V from that of the stack with no layer, for an unknown cause. So the zero of these shifts is unsure by about that much, and those from the blank were mostly more negative than the measured ones.", "threshold_shift_of_all_cells_V": {"mean": -0.793, "standard_error": 0.072, "cells": 128, "mean_from_the_stack_with_no_layer": -0.529}, "r2SCAN": {"vacuum_step_hafnia_less_silica_eV": -0.431, "slab_gap_eV": 3.909, "highest_filled_state_shares": {"O": 0.96, "Si": 0.02, "Hf": 0.01, "Th": 0.01, "Ba": 0.01}, "lowest_empty_state_shares": {"O": 0.53, "Si": 0.08, "Hf": 0.0, "Th": 0.32, "Ba": 0.07}, "threshold_shift_V": -1.118, "largest_force_left_eV_per_angstrom": 0.774, "dopants": {"Ba": {"effective_coordination_number": 5.04, "oxygen_bond_angstrom": 2.723, "share_of_its_oxygens_on_Si": 0.69, "share_of_its_oxygens_on_Hf": 0.31}, "Th": {"effective_coordination_number": 5.84, "oxygen_bond_angstrom": 2.348, "share_of_its_oxygens_on_Si": 0.46, "share_of_its_oxygens_on_Hf": 0.46}}, "Si_O_Si_bridges": 39, "oxygens_on_one_Si": 18, "O_O_bonds": 0}, "structure_from_the_learned_potentials": {"cell_angstrom": [10.5, 10.5, 30.0], "elements": "O O Si O O O O O O O Si O O O Si Si O O Si Si O O Si Si O O Si O Si Si O Si Si Si Si Si O Si Si O Si O Si O O O O O Si O O O O O O Si O O O O O O O Si O O Si O O O O O Hf O O Hf O O O O O Hf Hf Hf O Hf O O O O Hf O O O Hf O O Hf Hf O O O O O O O Hf O O O Hf Hf Hf O O O O O O O O Hf O O O Hf Hf Hf O Hf O Hf O O Hf O O O O Hf Hf Hf O O Th O Th Th O O O Ba O O O O Th O O Th Th Ba O O O O", "tags": "0101110100101101000010010111110001110000000001010000111101111101111110002112122122111122222122111122112112122111211221212211211212222112112212211111111111111111111111", "positions_angstrom": [[8.918, 8.432, 8.472], [2.905, 0.763, 12.165], [9.775, 1.052, 7.239], [7.398, 9.906, 10.179], [1.057, 9.447, 12.564], [5.447, 0.745, 11.293], [4.837, 8.443, 8.07], [9.459, 8.826, 11.102], [6.283, 1.078, 8.686], [0.777, 1.049, 6.651], [7.19, 4.319, 17.686], [5.702, 6.305, 5.642], [1.074, 9.768, 9.957], [5.059, 6.657, 10.106], [7.134, 6.383, 6.514], [1.318, 0.555, 12.596], [3.78, 4.45, 5.387], [2.109, 9.531, 5.526], [1.842, 8.138, 6.368], [5.511, 2.351, 8.041], [0.178, 5.757, 14.128], [2.535, 3.349, 7.341], [4.111, 5.93, 6.038], [8.001, 3.756, 10.507], [6.579, 3.515, 7.818], [1.01, 7.238, 11.134], [0.696, 0.854, 9.869], [2.86, 5.613, 12.033], [0.566, 8.755, 11.153], [8.324, 8.591, 9.99], [4.159, 5.885, 7.662], [8.142, 3.76, 7.54], [2.794, 3.078, 8.91], [6.849, 9.692, 17.777], [3.071, 4.019, 11.754], [10.42, 1.716, 15.27], [8.94, 2.442, 6.939], [2.239, 0.499, 6.225], [9.228, 8.556, 6.882], [8.087, 7.658, 6.112], [5.133, 6.892, 8.505], [8.111, 5.044, 6.515], [3.501, 2.99, 6.076], [4.367, 2.756, 9.109], [4.866, 2.257, 6.566], [0.389, 1.246, 11.43], [2.849, 6.98, 5.719], [6.724, 4.73, 10.769], [3.508, 9.333, 8.4], [3.264, 0.193, 7.506], [6.653, 6.576, 8.056], [2.259, 8.384, 7.937], [7.581, 7.252, 10.53], [1.746, 3.473, 12.584], [4.31, 3.34, 12.478], [4.069, 10.346, 11.409], [0.204, 7.961, 6.424], [2.561, 4.09, 10.151], [7.51, 2.176, 10.707], [5.995, 6.522, 12.606], [4.29, 9.04, 12.271], [3.707, 5.16, 14.784], [8.663, 4.085, 9.051], [6.681, 0.838, 10.228], [3.691, 9.881, 9.901], [9.037, 4.067, 11.682], [6.371, 6.3, 11.053], [1.869, 1.792, 9.304], [2.119, 6.312, 17.12], [9.102, 10.183, 6.63], [2.8, 1.732, 5.294], [9.939, 0.973, 8.859], [10.43, 8.047, 24.28], [5.097, 10.434, 21.026], [0.178, 5.219, 18.824], [6.93, 2.8, 24.282], [2.842, 2.443, 19.291], [1.683, 4.093, 24.654], [3.43, 1.324, 22.892], [6.522, 8.376, 18.695], [10.429, 9.299, 22.696], [3.43, 2.798, 24.28], [5.275, 6.686, 19.364], [1.764, 6.486, 19.306], [5.49, 10.22, 17.075], [8.865, 1.394, 19.505], [8.68, 1.654, 24.706], [3.43, 6.575, 22.894], [6.931, 6.574, 22.894], [8.679, 9.343, 24.654], [8.681, 5.462, 23.181], [3.492, 7.814, 19.069], [10.431, 6.577, 22.89], [1.679, 1.652, 24.704], [10.479, 9.002, 20.566], [5.367, 2.885, 19.977], [5.263, 5.218, 21.047], [10.286, 4.12, 20.517], [3.43, 8.048, 24.281], [5.18, 1.652, 24.706], [5.33, 7.93, 20.89], [0.056, 0.812, 16.643], [10.43, 1.326, 22.893], [1.647, 7.776, 20.871], [4.436, 8.126, 15.078], [5.181, 6.902, 24.706], [3.648, 3.831, 20.517], [6.929, 9.298, 22.697], [10.429, 4.049, 22.7], [8.694, 5.235, 21.04], [6.953, 9.231, 20.633], [10.198, 9.057, 17.121], [6.932, 8.047, 24.281], [1.702, 4.944, 20.922], [5.726, 4.02, 17.046], [5.176, 4.093, 24.654], [8.677, 4.094, 24.656], [3.176, 3.466, 16.836], [6.93, 1.325, 22.894], [2.822, 0.981, 16.725], [8.683, 6.902, 24.706], [5.18, 0.212, 23.181], [6.885, 5.344, 18.958], [1.649, 10.389, 21.088], [3.43, 4.048, 22.696], [1.519, 1.16, 18.35], [7.015, 3.998, 20.587], [1.679, 0.212, 23.179], [5.13, 6.768, 17.266], [5.18, 5.462, 23.182], [5.18, 9.342, 24.654], [8.679, 0.213, 23.181], [6.93, 4.047, 22.698], [1.409, 8.996, 16.191], [3.399, 9.281, 20.622], [1.678, 9.343, 24.652], [2.912, 10.261, 18.861], [7.196, 0.255, 18.972], [3.43, 9.297, 22.697], [10.43, 2.798, 24.282], [3.85, 5.318, 16.748], [1.679, 5.463, 23.182], [1.679, 6.902, 24.706], [10.303, 10.393, 18.943], [4.711, 1.94, 17.667], [0.65, 3.158, 15.602], [3.43, 8.929, 16.922], [0.026, 5.353, 16.381], [8.703, 0.123, 21.07], [8.656, 8.176, 20.554], [9.598, 7.332, 16.28], [6.859, 2.564, 13.628], [7.727, 3.018, 18.531], [8.981, 1.798, 14.634], [8.63, 2.749, 20.921], [1.081, 1.126, 14.096], [0.375, 5.278, 12.112], [8.2, 4.885, 16.579], [0.428, 7.986, 18.683], [3.027, 2.757, 14.649], [3.876, 7.14, 13.272], [7.122, 7.206, 15.562], [8.092, 9.45, 16.804], [3.632, 5.258, 19.068], [4.946, 2.019, 15.27], [0.112, 2.47, 19.28]]}, "structure_after_r2SCAN": {"cell_angstrom": [10.5, 10.5, 30.0], "elements": "O O Si O O O O O O O Si O O O Si Si O O Si Si O O Si Si O O Si O Si Si O Si Si Si Si Si O Si Si O Si O Si O O O O O Si O O O O O O Si O O O O O O O Si O O Si O O O O O Hf O O Hf O O O O O Hf Hf Hf O Hf O O O O Hf O O O Hf O O Hf Hf O O O O O O O Hf O O O Hf Hf Hf O O O O O O O O Hf O O O Hf Hf Hf O Hf O Hf O O Hf O O O O Hf Hf Hf O O Th O Th Th O O O Ba O O O O Th O O Th Th Ba O O O O", "tags": "0101110100101101000010010111110001110000000001010000111101111101111110002112122122111122222122111122112112122111211221212211211212222112112212211111111111111111111111", "positions_angstrom": [[8.918, 8.432, 8.472], [2.947, 0.822, 12.081], [9.775, 1.052, 7.239], [7.578, 10.024, 10.206], [1.048, 9.579, 12.565], [5.49, 0.752, 11.233], [4.837, 8.443, 8.07], [9.545, 8.672, 11.111], [6.283, 1.078, 8.686], [0.777, 1.049, 6.651], [7.967, 4.617, 17.125], [5.702, 6.305, 5.642], [1.076, 9.808, 9.949], [5.047, 6.662, 10.088], [7.134, 6.383, 6.514], [1.375, 0.682, 12.558], [3.78, 4.45, 5.387], [2.109, 9.531, 5.526], [1.842, 8.138, 6.368], [5.511, 2.351, 8.041], [1.044, 6.135, 13.849], [2.535, 3.349, 7.341], [4.111, 5.93, 6.038], [8.052, 3.84, 10.532], [6.579, 3.515, 7.818], [1.298, 7.346, 11.13], [0.701, 0.885, 9.856], [3.181, 5.605, 11.862], [0.658, 8.8, 11.172], [8.364, 8.621, 10.004], [4.159, 5.885, 7.662], [8.142, 3.76, 7.54], [2.794, 3.078, 8.91], [7.582, 9.974, 17.258], [3.291, 4.002, 11.698], [10.544, 2.148, 15.076], [8.94, 2.442, 6.939], [2.239, 0.499, 6.225], [9.228, 8.556, 6.882], [8.087, 7.658, 6.112], [5.133, 6.892, 8.505], [8.111, 5.044, 6.515], [3.501, 2.99, 6.076], [4.367, 2.756, 9.109], [4.866, 2.257, 6.566], [0.413, 1.34, 11.395], [2.849, 6.98, 5.719], [6.757, 4.795, 10.787], [3.508, 9.333, 8.4], [3.264, 0.193, 7.506], [6.653, 6.576, 8.056], [2.259, 8.384, 7.937], [7.517, 7.343, 10.523], [1.973, 3.538, 12.583], [4.52, 3.27, 12.354], [4.118, 10.376, 11.38], [0.204, 7.961, 6.424], [2.534, 4.083, 10.138], [7.558, 2.264, 10.701], [5.961, 6.581, 12.602], [4.322, 9.103, 12.284], [4.056, 5.178, 14.554], [8.663, 4.085, 9.051], [6.75, 0.905, 10.232], [3.688, 9.875, 9.894], [9.126, 4.27, 11.642], [6.34, 6.358, 11.064], [1.876, 1.788, 9.256], [2.929, 6.693, 16.753], [9.102, 10.183, 6.63], [2.8, 1.732, 5.294], [9.939, 0.973, 8.859], [11.374, 8.472, 23.833], [6.123, 10.84, 20.648], [1.013, 5.665, 18.482], [7.873, 3.224, 23.835], [3.761, 2.783, 19.259], [2.626, 4.517, 24.207], [4.374, 1.749, 22.446], [7.41, 8.695, 18.27], [11.372, 9.723, 22.249], [4.374, 3.223, 23.833], [6.22, 7.028, 18.862], [2.655, 6.881, 18.907], [6.161, 10.376, 16.606], [9.74, 1.765, 18.799], [9.624, 2.078, 24.26], [4.374, 7.0, 22.448], [7.875, 6.999, 22.447], [9.622, 9.767, 24.207], [9.624, 5.887, 22.735], [4.406, 8.158, 18.626], [11.375, 7.001, 22.444], [2.623, 2.076, 24.258], [11.349, 9.345, 20.116], [6.284, 3.321, 19.511], [6.218, 5.661, 20.611], [11.187, 4.489, 20.104], [4.374, 8.473, 23.834], [6.123, 2.077, 24.259], [6.231, 8.335, 20.431], [-0.063, 1.182, 16.384], [11.373, 1.75, 22.447], [2.549, 8.177, 20.464], [4.799, 8.13, 14.95], [6.124, 7.327, 24.259], [4.596, 4.315, 20.162], [7.873, 9.722, 22.251], [11.373, 4.474, 22.253], [9.605, 5.615, 20.616], [7.904, 9.667, 20.16], [10.888, 9.522, 16.648], [7.875, 8.472, 23.834], [2.627, 5.364, 20.521], [6.507, 4.191, 16.518], [6.12, 4.518, 24.208], [9.62, 4.519, 24.209], [3.897, 3.705, 16.734], [7.874, 1.75, 22.448], [3.198, 1.215, 16.76], [9.626, 7.326, 24.26], [6.124, 0.636, 22.734], [7.755, 5.605, 18.457], [2.564, 10.847, 20.494], [4.373, 4.473, 22.249], [2.517, 1.401, 18.688], [7.937, 4.366, 20.128], [2.622, 0.637, 22.732], [6.079, 6.865, 16.833], [6.123, 5.887, 22.735], [6.123, 9.767, 24.208], [9.622, 0.638, 22.734], [7.873, 4.472, 22.251], [1.98, 9.466, 15.529], [4.52, 9.553, 20.205], [2.622, 9.767, 24.205], [4.262, 10.707, 18.599], [8.003, 0.594, 18.398], [4.374, 9.721, 22.25], [11.374, 3.223, 23.835], [4.6, 5.552, 16.437], [2.623, 5.887, 22.735], [2.622, 7.327, 24.26], [11.166, 10.736, 18.547], [5.476, 2.126, 17.424], [1.017, 3.451, 15.45], [3.919, 9.3, 16.583], [0.698, 5.771, 16.098], [9.557, 0.541, 20.552], [9.577, 8.521, 20.084], [10.295, 7.715, 16.0], [6.983, 3.307, 13.612], [8.637, 3.326, 17.868], [9.2, 2.456, 14.331], [9.506, 3.122, 20.296], [1.183, 1.344, 14.02], [0.68, 5.29, 11.92], [8.869, 5.322, 16.001], [1.504, 8.515, 18.173], [3.286, 2.852, 14.685], [3.741, 7.225, 13.29], [7.737, 7.602, 14.964], [8.727, 9.697, 16.196], [4.501, 5.649, 18.656], [5.277, 2.09, 15.114], [1.054, 2.815, 18.925]]}, "run_times": ["melt and quench of 2 cells with the learned potential PET-MAD, 64 runs (166 atoms): 2,287 to 4,981 s each on 4 vCPUs (AMD EPYC, Intel Xeon).", "r²SCAN relaxation, 128 runs (166 atoms): 161 to 1,592 s each on 16 vCPUs (AMD EPYC, Intel Xeon).", "HSE06 single point, 4 runs (166 atoms): 442 to 631 s each on 16 vCPUs (AMD EPYC)."]}